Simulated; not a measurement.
{"formula": "SrIn2P2", "space_group": "P6_3/mmc", "property": "point defect", "of": {"defect": "S on P's site"}, "method": {"name": "r²SCAN+rVV10 supercell at one k-point, searched from several starting structures in PBEsol, corrected for its size, and set against HSE06's band edges", "program": "VASP 6.6.1, with our DFT code for the band edges and the permittivity, and pydefect 0.10.1 for the correction", "known_error": "Twenty donors' levels were 0.15 eV from measured ones on average, but the seven deeper than 0.1 eV were 0.4 off and the worst 1.4; formation energies were 0.5 eV off for Schottky and Frenkel pairs, nearly all in halides, and a like calculation of neutral oxygen vacancies was 0.8 eV off."}, "notes": ["Charges from +1 to −1 were calculated, in a supercell of 70 atoms whose images lie 10.9 Å apart. There, at one mean-value k-point, away from Γ, VASP relaxed nine defect structures with PBEsol, and then, with r²SCAN+rVV10, the best at each charge that the defect held. A relaxation stops, often at its first step in the second functional, once it is predicted to gain under 4 meV more in the first or 8 meV in the second, and that gain is counted. One that runs out of steps may have up to 50 meV left. The size correction (after Kumagai and Oba) uses a static permittivity of 14.6 to 17.9 by axis.", "Only the nearest neighbours are listed, so longer bonds may be left out."], "caution": "Some of these results are doubtful; see the notes after them.", "structure": {"cell": {"a": 4.105, "c": 17.855}, "sites": [["Sr", "2a", 0, 0, 0], ["In", "4f", "1/3", "2/3", 0.1722], ["P", "4f", "1/3", "2/3", 0.6087]], "relaxed_in": "r²SCAN+rVV10", "starting_structure": "a measured one from the Crystallography Open Database"}, "values": {"host_band_gap_eV": 1.02, "stable_charges": [1, 0], "further_charges_may_be_stable": true, "transition_levels": [{"charges": "+1/0", "above_valence_band_eV": null, "below_conduction_band_eV": null}], "formation_energy_with_fermi_level_at_valence_band_top_eV": {"+1": 0.87, "0": null, "-1": 3.03}, "formation_energy_with_fermi_level_in_mid_gap_eV": 1.38, "growth_for_these_energies": {"favours_the_defect": "most", "chemical_potentials_from_elements_at_0_K_eV": {"S": -2.48, "P": -0.7}, "in_equilibrium_with": ["elemental In", "solid InP from the Materials Project", "solid SrS from the Materials Project"]}, "unpaired_electrons": {"+1": 0, "0": 1}}, "ground_state": {"method": "r²SCAN+rVV10", "program": "our DFT code", "energy_above_hull_meV_per_atom": 0, "magnetic_order": "none"}, "notes_on_the_results": {"notes": ["Aligned by the mean electrostatic potential, HSE06's valence-band top lies 0.17 eV below r²SCAN+rVV10's, and its conduction-band bottom 0.07 eV above r²SCAN+rVV10's, whose gap is 0.78 eV with the supercell's settings. Unless it is said below, a deep level stays put while those edges move, so its depth changes by that edge's shift.", "It isn't known whether the defect can turn negative.", "At a charge of +1, it has 3 In at 2.74 Å and 3 Sr at 3.10 Å, where P had 3 In at 2.63 Å and 3 Sr at 3.06 Å. At a charge of 0 the defect has the localised electron. 26% of its orbital is on one In, with 11% on one S and 6% on another In nearby. The first In's 2 bonds to P, of 2.60 Å, lengthen by between 0.00 and 0.05 Å, its bond to S, of 2.75 Å, lengthens by 0.12 Å, and its bond to In, of 2.78 Å, lengthens by 0.01 Å.", "At a charge of −1 it or the atoms near it can rearrange, but the best such structure that was found misses being stable by 0.24 eV where it comes nearest: it has 3 In at 2.61 to 3.00 Å and 3 Sr at 2.80 to 3.16 Å, where P had 3 In at 2.63 Å and 3 Sr at 3.06 Å, and lies 0.5 Å off the site.", "These further numbers aren't settled. The distortion that traps the electron costs 0.26 eV, so that its light would peak at 0.64 eV.", "At a charge of 0 the electron is loosely trapped. In our tests such ones came out up to 1.1 eV deeper than in HSE06, so that charge's energy and levels aren't settled.", "These numbers aren't settled, and are only for information. With the Fermi level at the valence-band top, the formation energy came out at 1.77 eV at a charge of 0. A localised carrier's energy is from an orbital of the distorted cell without it, and moves with its band edge from r²SCAN to HSE06. Counted from the valence-band top, the runs put the level (+1/0) at 0.90 eV.", "The remaining notes are on the crystal's structure and ground state.", "Learned potentials relaxed some other structures of this formula and put them higher, and DFT didn't calculate them, so one may still be lower.", "At its size, the gap in r²SCAN+rVV10 is typically 20 to 40% too narrow, by our tests, and can be under half the real one."]}, "run_times": {"this_property": ["Our DFT code, r²SCAN single point, 2 runs (10 atoms): 7 s (72 k-points) and 9 s (243 k-points) on 4 vCPUs (AMD EPYC).", "Our DFT code, r²SCAN single point with band energies, 3 runs (10 atoms): from 9 s (128 k-points, bands at 13 k-points) to 19 s (128 k-points, bands at 66 k-points) on 4 vCPUs (AMD EPYC), summing to 38 s.", "Our DFT code, HSE06 single point with band energies (10 atoms, 98 k-points, bands at 1 k-point): 42 s on 16 vCPUs (AMD EPYC).", "Our DFT code, r²SCAN DFPT Γ-point phonons, permittivity and Born charges with their ground state (10 atoms, 128 k-points, further k-points of its own for the field's response): 60 s on 16 vCPUs (AMD EPYC).", "pydefect, finite-size charge corrections, 23 runs: 2 to 4 s each on 4 vCPUs (Intel Xeon), summing to 58 s.", "Its runs, timed or not, include those on the perfect crystal, and any on an element, but not those behind its hull of competing phases."]}}